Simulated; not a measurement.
{"formula": "MgCuGa", "space_group": "Imma", "property": "optical response and colour of a metal", "method": {"name": "r²SCAN", "program": "dft", "known_error": "In our tests on 21 metals, its reflectance near 633 nm missed the measured one by 4 percentage points in the median, but by 19 to 28 in copper, TiN and AuAl₂, and in an earlier test by 38 in VN."}, "notes": ["The spectrum is that of independent particles, without local fields or spin–orbit coupling. The free electrons' damping isn't calculated, but taken as 0.1 eV. The transitions between bands are smeared by 0.1 eV, and their lifetimes, which would smooth peaks and dips, are left out.", "A reflectance is a flat surface's at normal incidence, and the colour is that of its mirror reflection in daylight. They and ε are means over polarisations. The film is free-standing and has that mean ε, and the sunlight is AM1.5G. The sphere is far smaller than the wavelength, and a value for a range is a mean over photon energy.", "r²SCAN puts the filled d bands of Cu too high, so any transitions from them begin too low, in a true metal by some tenths of an eV.", "The lowest plasmon is taken as the first energy at which ε₁ rises through zero with an ε₂ under 2, or under 5 if that zero is sharp. The strongest peak of energy loss can lie far higher. Over 8 eV ε₁ often grazes zero, so the plasmon can be many eV wide, and another zero could have counted. Its energy hasn't been tested against measurement."], "values": {"unscreened_plasma_energy_of_free_electrons_eV": 6.25, "least_unscreened_plasma_energy_over_polarisations_eV": 5.7, "polarisation_of_plasmon_and_onset": "along b", "lowest_plasmon_eV": 13.8, "interband_onset_eV": null, "reflectance_percent": {"450 nm": 70, "550 nm": 73, "633 nm": 75, "650 nm": 75}, "permittivity_at_633_nm": {"ε1": -22, "ε2": 25}, "interband_ε2": {"0.5 eV": 61, "0.75 eV": 71, "1 eV": 60, "1.25 eV": 51, "1.5 eV": 45, "2 eV": 24, "3 eV": 12, "5 eV": 4.6}, "plasmonic_quality_−ε1/ε2_at_633_nm": 0.87, "colour_CIELAB": {"L*": 88, "a*": 0, "b*": 2, "C*": 2}, "sunlight_absorbed_by_an_opaque_piece_percent": 26, "daylight_through_a_10_nm_film_percent": 16, "width_of_hyperbolic_range_eV": 0.0, "absorption_of_a_small_sphere_in_water_um2_per_um3": {"400 to 700 nm": 10, "700 to 1350 nm": 2.6}, "mean_interband_ε2_from_800_to_2500_nm": 59}, "structure": {"cell": {"a": 5.092, "b": 5.186, "c": 6.98}, "sites": [["Mg", "4e", 0, 0.25, 0.619], ["Cu", "4c", 0.25, 0.25, 0.25], ["Ga", "4a", 0, 0, 0]], "relaxed_in": "r²SCAN", "starting_structure": "a calculated one from the Alexandria database"}, "ground_state": {"method": "r²SCAN", "program": "dft", "energy_above_hull_meV_per_atom": 19, "magnetic_order": "none"}, "notes_on_the_results": {"notes": ["The free electrons' plasma energy is 6.25 eV (5.7 along a, 6.8 along b and 6.2 along c). The plasmon is given for light polarised along b, where the crystal conducts best. With the transitions between bands, the lowest plasmon lies at 13.80 eV, where that polarisation's ε₁ rises through zero and ε₂, with the free electrons' part, is 0.49.", "Up to 8 eV, the mean ε₂ of the transitions between bands has a local peak of 75 at 0.7 eV. For light polarised along b, the ε₂ of the transitions between bands is already over 1 at 0.3 eV, the lowest energy that is looked at, so no onset is given. A clear window, in which it stays under 1 just above the plasmon, is looked for only where the plasmon lies under 5 eV.", "At 633 nm, by axis, ε is −11 + 21i along a, −32 + 26i along b and −23 + 29i along c. Depending on the polarisation, it reflects 66% along a, 82% along b and 76% along c, a contrast of 15 points by the unrounded values.", "The absorption of a small sphere of it in water has no strong, clear peak between 0.5 and 5 eV, but rises to 101 μm² per μm³ by 5 eV. The sphere's plasmon needs ε₁ near −3.5 and a small ε₂.", "The remaining notes are on the crystal's structure and ground state.", "The crystal lies 19 meV per atom above another structure of this formula, one from our own calculations in space group Cmcm."]}, "run_times": {"this_property": ["r²SCAN single point with independent-particle optics (6 atoms, 9×9×9 k-mesh, 72 bands, k·p interpolation between the k-points): 81 s on 4 vCPUs (AMD EPYC)."]}}